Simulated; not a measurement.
{"formula": "Ba4MgSn3O12", "space_group": "Im-3m", "property": "relaxed structure and formation energy", "method": {"name": "r²SCAN", "program": "dft", "known_error": "On oxides and halides in our tests, it missed measured formation enthalpies by 0.07 eV per atom and volumes by 1% on average. Its competing phases and elements may have used any of our builds. Put on one zero, their energies agreed within 0.13 meV per atom in nine of ten, but about one magnetic run in fifty ended in another state."}, "notes": ["A learned potential took the relaxation's first steps, and DFT finished it. No distortion of lower symmetry was looked for, except any that an order of spins or orbitals brings, so the crystal may be unstable against one.", "The values with spin–orbit coupling rest on a further run, with no atom moved and the spins started along c. All the others leave it out.", "The hull is built from a list of measured and predicted phases of these elements, in the same method. Most of those were relaxed by a learned potential and then loosely by DFT, which in a few left the potential's cell as it was.", "The states at the Fermi level are averaged over about 0.1 eV.", "A label such as O1 counts that element's sites, in the structure's order.", "The formation energy is relative to bcc Ba, hcp Mg, grey Sn and O₂ molecules.", "Our list of phases has no other structure of this formula, so none was compared.", "r²SCAN can give a metal moments that are too large, or that the real one lacks, and can choose the wrong order."], "caution": "Some of these results are doubtful; see the notes after them.", "structure": {"cell": {"a": 8.28}, "sites": [["Ba", "8c", 0.25, 0.25, 0.25], ["Mg", "2a", 0, 0, 0], ["Sn", "6b", 0, 0.5, 0.5], ["O", "12d", 0.25, 0, 0.5], ["O", "12e", 0.2543, 0, 0]], "relaxed_in": "r²SCAN", "before_relaxation": {"source": "a calculated one from the Alexandria database", "space_group": "Im-3m", "cell": {"a": 8.393}, "sites": [["Ba", "8c", 0.25, 0.25, 0.25], ["Mg", "2a", 0, 0, 0], ["Sn", "6b", 0, 0.5, 0.5], ["O", "12d", 0.25, 0, 0.5], ["O", "12e", 0.2543, 0, 0]]}}, "values": {"formation_energy_eV_per_atom": -2.372, "energy_above_hull_meV_per_atom": 85, "cohesive_energy_eV_per_atom": 5.06, "band_gap_eV": 0.0, "states_at_fermi_level_per_eV_per_atom": 0.51, "unenhanced_sommerfeld_coefficient_mJ_per_K2_per_mol_of_atoms": 1.21, "density_g_per_cm3": 6.56, "volume_Å3_per_atom": 14.19, "magnetic_order": "ferromagnetic", "kind_of_order_is_decided_in_this_method": true, "net_moment_μB_per_formula_unit": 2.0, "formation_energy_with_spin_orbit_eV_per_atom": -2.369, "band_gap_with_spin_orbit_eV": 0.0, "states_at_fermi_level_with_spin_orbit_per_eV_per_atom": 0.52, "dimensions_of_bonding": 3, "is_polar": false, "nearest_neighbours_Å": {"Sn–O": 2.03, "Mg–O": 2.11, "Ba–O": 2.93}, "neighbours": {"Ba": "12 O at 2.93 Å [BaO₁₂ cuboctahedron]", "Mg": "6 O at 2.11 Å [MgO₆ octahedron]", "Sn": "6 O (2 at 2.03 and 4 at 2.07 Å) [SnO₆ octahedron]", "O1": "2 Sn at 2.07 Å (180° apart) and 4 Ba at 2.93 Å", "O2": "1 Sn at 2.03 Å, 1 Mg at 2.11 Å and 4 Ba at 2.93 Å"}, "shortest_distances_of_other_pairs_Å": {"Ba–Mg": 3.59, "Ba–Sn": 3.59}, "lowest_mixture_of_other_formulas": [{"formula": "BaSnO3", "space_group": "Pm-3m", "share_of_atoms": 0.75, "formation_energy_eV_per_atom": -2.463, "structure_is_from": "the Materials Project"}, {"formula": "BaO2", "space_group": "I4/mmm", "share_of_atoms": 0.15, "formation_energy_eV_per_atom": -2.087, "structure_is_from": "the Materials Project"}, {"formula": "MgO", "space_group": "Fm-3m", "share_of_atoms": 0.1, "formation_energy_eV_per_atom": -2.973, "structure_is_from": "the Materials Project"}], "energy_above_that_mixture_meV_per_atom": 85}, "notes_on_the_results": {"notes": ["Through its 12 O, Ba shares faces with 6 Ba, 2 Mg and 6 Sn, and corners with 12 Ba. Through its 6 O, Mg shares faces with 8 Ba, and corners with 6 Sn. Through its 6 O, Sn shares faces with 8 Ba, and corners with 2 Mg and 4 Sn (Sn–O–Sn 180°).", "Its Fermi level lies about 0.3 eV below a gap of about 2.9 eV, with 2 holes between them for every 20 atoms. The crystal's carriers and moments are those of holes in its anions' p bands. A functional without exact exchange spreads such holes too far, and so can a hybrid on the same symmetric structure. A real crystal would probably trap them, on single anions or in bonds between two, and not be a magnetic metal."]}, "run_times": {"relaxation_and_ground_state": ["The learned potential PET-MAD, first guess at the structure, which DFT may not use (20 atoms): 16 s on 4 vCPUs (AMD EPYC).", "r²SCAN single point, 7 runs: from 7 s (20 atoms, 4×4×4 k-mesh, light settings) to 26 s (20 atoms, 32 k-points, spin-polarised) on 4 vCPUs (AMD EPYC), summing to 2.1 min.", "r²SCAN single point, 8 runs (spin-polarised): from 9 s (40 atoms, 32 k-points, light settings) to 26 s (40 atoms, 256 k-points) on 16 vCPUs (AMD EPYC), summing to 2.0 min.", "r²SCAN relaxation (20 atoms, 6×6×6 k-mesh, spin-polarised, 5 steps): 13 s on 16 vCPUs (AMD EPYC).", "r²SCAN single point with band energies, 2 runs (20 atoms, 8×8×8 k-mesh, spin-polarised): 16 s (bands at 17 k-points) and 23 s (bands at 47 k-points) on 16 vCPUs (AMD EPYC).", "r²SCAN single point with density of states (20 atoms, 4×4×4 k-mesh, 8×8×8 k-mesh for the density of states, spin-polarised): 17 s on 16 vCPUs (AMD EPYC).", "r²SCAN+SOC single point with density of states (20 atoms, 4×4×4 k-mesh, 8×8×8 k-mesh for the density of states): 45 s on 16 vCPUs (AMD EPYC).", "Together these used 72 vCPU-minutes."]}}